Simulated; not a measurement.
{"molecule": "WCl5(NHMe)", "what": "How pentachloro(methylamido)tungsten ionises, takes up an electron and breaks into ions, in the gas", "formula": "CH4Cl5NW", "ligands": {"NHMe": "methylamido"}, "about": "Each species is calculated as one molecule in vacuum, in its lowest form found. Molecules are chosen to fill series, and some have never been made.", "series": ["The ions of WCl5X, in the gas", "Ions by the loss of Cl from WCl5X, in the gas", "Ions by the loss of X from WCl5X, in the gas"], "method": {"program": "PySCF 2.15.1, with density fitting. Our own code converges most of its orbitals, by direct minimisation, moves the atoms, and does some of its sums in a faster order.", "structures": "Relaxed in ωB97X-D3(BJ) and def2-TZVP (def2-SVP on C and H past 12 atoms), with core potentials beyond Kr, and with diffuse s and p functions for an anion. Differences of its forces gave the harmonic vibrations. Hirshfeld's charges and spins rest on spherical, spin-restricted Hartree–Fock atoms in their ground configurations, with fractional fillings.", "search": "A neutral's shapes, conformers and spins were searched with the learned potential OrbMol-v2, and then with DFT. Each ion was relaxed in its likely spins, first in def2-SVP, from the neutral's structure, from forms that the potential proposed and, with up to 8 atoms, from stretched and bent ones. It's the lowest form that any start reached, even if its bonds changed. Other isomers weren't searched for, and may lie lower.", "energies": "Differences of single points on those structures, with all electrons and scalar relativity (X2C), in x2c-TZVPPall with diffuse s, p and d functions (on H, x2c-TZVPall with a diffuse s). Each electronic state is the lowest found in ωB97X-D3(BJ), and the other methods start from it. Open shells are unrestricted, and so is a singlet where that was found to lower it. The main method is ωB97M-V, whose VV10 term is added after convergence, and B2GP-PLYP is a double hybrid. Each species has the spin that is lowest in ωB97M-V, unless all three other functionals put another lower. PBE0, and r²SCAN more so, tend to spread a hole or an extra electron too widely, which makes such ions too stable. An anion counts only if it holds its electron, in ωB97M-V and at its own structure, since the energy of one that doesn't depends on the basis.", "shared_terms": "Every method's value includes the same spin–orbit shift, from two-component X2C with Boettger's screening, in a split-valence basis, with 30% exact and 70% non-collinear Slater exchange, whose spin part is scaled where a transition metal's spin would otherwise change. In tests that scaling itself lowered a state by up to 0.14 eV (2% of an ionisation energy), and which states had it isn't recorded. The shift can also miss much of a degenerate level's lowering, which matters most in small radicals of heavy metals. Adiabatic values and thresholds are for 0 K, with the same unscaled zero-point energies. Vertical ones have none. An affinity is positive where the anion lies below the neutral.", "neutrals_whose_search_was_refined_in_PBE0-D3(BJ)_in_dft": ["WCl5(NHMe)", "WCl5", "NHMe"]}, "checks_against_measurements": ["On 24 measured vertical ionisation energies of transition metals' compounds (d⁰ and d¹⁰ halides and oxides, metallocenes and two carbonyls), ωB97M-V is off by a mean of 0.22 eV (2.3%), which passes the limit of 5% that was set beforehand, as do its trends. It had no case like this one, so this counts as unchecked.", "On 23 measured adiabatic ionisation energies of transition metals' compounds (small oxides, carbonyls, Cp compounds and three monofluorides), ωB97M-V is off by a mean of 0.22 eV (2.9%), which passes the limit of 5% that was set beforehand, as do its trends. It had no case like this one, so this counts as unchecked.", "On 36 measured adiabatic electron affinities of transition metals' compounds (mostly oxides and carbonyls, with only two halides), ωB97M-V is off by a mean of 0.20 eV (9.8%), which passes the limit of 12% that was set beforehand, as do its trends. It had no case like this one, so this counts as unchecked.", "On 14 measured vertical detachment energies (two thirds of them of metal halides' closed-shell anions), ωB97M-V is off by a mean of 0.13 eV (2.7%), but that is too few to judge. It gave no value for 1 more. Its mean signed error is -2.0%, and its largest is 0.22 eV. Its differences between related molecules are 17% off, and 5 of the 5 that are clearly not zero have the right sign. The other methods' mean errors are PBE0-D3(BJ) 11.1% on 14, r²SCAN-D4 15.0% on 14, B2GP-PLYP-D3(BJ) 5.4% on 14, CCSD(T) 1.2% on 14.", "On 16 measured thresholds of dissociative ionisation (of halomethanes, three hydrides and three carbonyls), ωB97M-V is off by a mean of 0.25 eV (2.1%), which passes the limit of 3% that was set beforehand, as do its trends. It had no case like this one, so this counts as unchecked.", "Vertical affinities and the other thresholds have no check of their own."], "check_of_the_search": "120 of these molecules, of up to 25 atoms, were drawn at random and calculated again from other starts, with twice the search. Of 63 main-group ones, 59 kept their ionisation energies and adiabatic affinity within 0.05 eV (about 0.5% of an ionisation energy), and in 1 a value changed by over 0.2 eV or only one search found the ion. Of 57 with a transition metal, 54 kept their ionisation energies and adiabatic affinity within 0.05 eV (about 0.5% of an ionisation energy), and in none a value changed by over 0.2 eV or only one search found the ion.", "check_in_a_second_code": "Psi4 1.11 repeated ωB97M-V's single points for 56 small molecules drawn at random, from its own first guess and with no search for the electronic state. Of 99 adiabatic ionisation energies and affinities, 88 agree within 0.02 eV (about 0.2% of an ionisation energy, or 1% of an affinity), and 9 differ by over 0.1 eV. In 8 of those Psi4's total energies are the higher, as they would be if it stopped in a higher state. The median difference is 0.3 meV. ", "doubts": ["Some of these results are doubtful; see the notes after them."], "ionisation": {"vertical_ionisation_energy": {"eV": {"ωB97M-V": 10.0, "PBE0-D3(BJ)": 9.71, "r²SCAN-D4": 9.49, "B2GP-PLYP-D3(BJ)": 9.94}, "agreement": "They agree on its sign, and span 0.51 eV (5% of ωB97M-V's).", "of_which_eV": {"spin–orbit": 0.0}}, "adiabatic_ionisation_energy": {"eV": {"ωB97M-V": 8.96, "PBE0-D3(BJ)": 8.8, "r²SCAN-D4": 8.71, "B2GP-PLYP-D3(BJ)": 8.97}, "agreement": "They agree on its sign, and span 0.26 eV (3% of ωB97M-V's).", "of_which_eV": {"zero-point": -0.03, "spin–orbit": 0.02}}, "the_ion's_relaxation_from_the_neutral's_structure_in_ωB97M-V_eV": -1.03, "the_orbital_that_is_emptied_in_ωB97M-V": {"percent_on": {"N 2p": 48, "Cl 3p": 32, "W 5d": 9, "H 1s": 7}, "rms_radius_Å": 2.0, "without_that_electron_it_is_a": "doublet"}}, "attachment": {"vertical_electron_affinity": {"eV": {"ωB97M-V": 3.69, "PBE0-D3(BJ)": 3.39, "r²SCAN-D4": 3.14, "B2GP-PLYP-D3(BJ)": 3.22}, "agreement": "They agree on its sign, and span 0.55 eV (15% of ωB97M-V's).", "of_which_eV": {"spin–orbit": 0.13}}, "adiabatic_electron_affinity": {"eV": {"ωB97M-V": 3.96, "PBE0-D3(BJ)": 3.63, "r²SCAN-D4": 3.43, "B2GP-PLYP-D3(BJ)": 3.5}, "agreement": "They agree on its sign, and span 0.53 eV (13% of ωB97M-V's).", "of_which_eV": {"zero-point": 0.03, "spin–orbit": 0.09}}, "anion's_vertical_detachment_energy": {"eV": {"ωB97M-V": 4.14, "PBE0-D3(BJ)": 3.79, "r²SCAN-D4": 3.51, "B2GP-PLYP-D3(BJ)": 3.62}, "agreement": "They agree on its sign, and span 0.63 eV (15% of ωB97M-V's).", "of_which_eV": {"spin–orbit": 0.1}}, "the_ion's_relaxation_from_the_neutral's_structure_in_ωB97M-V_eV": -0.27, "the_extra_electron's_orbital_in_the_relaxed_anion_in_ωB97M-V": {"percent_on": {"W 5d": 67, "Cl 3p": 27}, "rms_radius_Å": 1.7, "without_that_electron_it_is_a": "singlet"}}, "breaking": {"a_threshold_is": "The least energy that an electron has to bring, for two parts at rest in their lowest forms. An ion can appear later than that, since no barrier or rate of breaking is calculated, and attachment happens only at the molecule's resonances, which aren't calculated either. A negative threshold means that the step gives out energy. To break a bond into neutrals or an ion pair, an electron usually has to excite the molecule first, which can take several eV more than the energy given. Only the breaks that are listed were calculated, and another, such as one within a ligand or the loss of H2 or HX, may need less.", "breaks": [{"parts": [{"species": "WCl4(NHMe)", "name": "tetrachloro(methylamido)tungsten", "spins": {"WCl4(NHMe)": "doublet", "WCl4(NHMe)⁺": "singlet", "WCl4(NHMe)⁻": "triplet"}, "in_ωB97M-V_eV": {"adiabatic ionisation energy": 8.35, "adiabatic electron affinity": 3.07}}, {"species": "Cl", "name": "chlorine atom", "spins": {"Cl": "doublet", "Cl⁺": "triplet", "Cl⁻": "singlet"}, "in_ωB97M-V_eV": {"adiabatic ionisation energy": 12.99, "adiabatic electron affinity": 3.59}}], "thresholds": [{"bond dissociation energy at 0 K": "WCl5(NHMe) → WCl4(NHMe) + Cl", "eV": {"ωB97M-V": 1.81, "PBE0-D3(BJ)": 2.06, "r²SCAN-D4": 2.32, "B2GP-PLYP-D3(BJ)": 2.24}, "agreement": "They agree on its sign, and span 0.51 eV (28% of ωB97M-V's).", "of_which_eV": {"zero-point": -0.04, "spin–orbit": -0.11}}, {"dissociative ionisation": "e⁻ + WCl5(NHMe) → WCl4(NHMe)⁺ + Cl + 2 e⁻", "eV": {"ωB97M-V": 10.16, "PBE0-D3(BJ)": 10.16, "r²SCAN-D4": 10.22, "B2GP-PLYP-D3(BJ)": 10.2}, "agreement": "They agree on its sign, and span 0.06 eV (1% of ωB97M-V's).", "of_which_eV": {"zero-point": -0.02, "spin–orbit": -0.06}, "dissociation_energy_of_WCl5(NHMe)⁺_into_these_in_ωB97M-V_eV": 1.2}, {"dissociative ionisation": "e⁻ + WCl5(NHMe) → WCl4(NHMe) + Cl⁺ + 2 e⁻", "eV": {"ωB97M-V": 14.79, "PBE0-D3(BJ)": 15.04, "r²SCAN-D4": 15.35, "B2GP-PLYP-D3(BJ)": 15.13}, "agreement": "They agree on its sign, and span 0.56 eV (4% of ωB97M-V's).", "of_which_eV": {"zero-point": -0.04, "spin–orbit": -0.09}, "dissociation_energy_of_WCl5(NHMe)⁺_into_these_in_ωB97M-V_eV": 5.83}, {"dissociative attachment": "e⁻ + WCl5(NHMe) → WCl4(NHMe)⁻ + Cl", "eV": {"ωB97M-V": -1.26, "PBE0-D3(BJ)": -0.75, "r²SCAN-D4": -0.32, "B2GP-PLYP-D3(BJ)": -0.53}, "agreement": "They agree on its sign, and span 0.94 eV (75% of ωB97M-V's).", "of_which_eV": {"zero-point": -0.06, "spin–orbit": -0.08}, "dissociation_energy_of_WCl5(NHMe)⁻_into_these_in_ωB97M-V_eV": 2.7}, {"dissociative attachment": "e⁻ + WCl5(NHMe) → WCl4(NHMe) + Cl⁻", "eV": {"ωB97M-V": -1.78, "PBE0-D3(BJ)": -1.46, "r²SCAN-D4": -1.25, "B2GP-PLYP-D3(BJ)": -1.27}, "agreement": "They agree on its sign, and span 0.53 eV (30% of ωB97M-V's).", "of_which_eV": {"zero-point": -0.04, "spin–orbit": -0.07}, "dissociation_energy_of_WCl5(NHMe)⁻_into_these_in_ωB97M-V_eV": 2.18}, {"ion pair": "e⁻ + WCl5(NHMe) → WCl4(NHMe)⁺ + Cl⁻ + e⁻", "eV": {"ωB97M-V": 6.57, "PBE0-D3(BJ)": 6.64, "r²SCAN-D4": 6.65, "B2GP-PLYP-D3(BJ)": 6.7}, "agreement": "They agree on its sign, and span 0.13 eV (2% of ωB97M-V's).", "of_which_eV": {"zero-point": -0.02, "spin–orbit": -0.02}}]}, {"parts": [{"species": "WCl5", "name": "tungsten pentachloride", "spins": {"WCl5": "doublet", "WCl5⁺": "singlet", "WCl5⁻": "triplet"}, "in_ωB97M-V_eV": {"adiabatic ionisation energy": 8.82, "adiabatic electron affinity": 3.58}}, {"species": "NHMe", "name": "methylaminyl radical", "spins": {"NHMe": "doublet", "NHMe⁺": "singlet", "NHMe⁻": "singlet"}, "in_ωB97M-V_eV": {"adiabatic ionisation energy, to NHMe⁺ (rearranged)": 5.94, "adiabatic electron affinity": 0.39}, "notes": ["NHMe⁺ has 1 stretched or broken C–H bond (2.00 Å) and 1 new N–H contact at a bonding distance (1.02 Å).", "In the search's def2-SVP, the lowest form with the neutral's bonds is a triplet 3.9 eV higher, which may not be a minimum."]}], "thresholds": [{"bond dissociation energy at 0 K": "WCl5(NHMe) → WCl5 + NHMe", "eV": {"ωB97M-V": 2.03, "PBE0-D3(BJ)": 2.19, "r²SCAN-D4": 2.32, "B2GP-PLYP-D3(BJ)": 2.53}, "agreement": "They agree on its sign, and span 0.50 eV (25% of ωB97M-V's).", "of_which_eV": {"zero-point": -0.16, "spin–orbit": -0.1}}, {"dissociative ionisation": "e⁻ + WCl5(NHMe) → WCl5⁺ + NHMe + 2 e⁻", "eV": {"ωB97M-V": 10.85, "PBE0-D3(BJ)": 10.74, "r²SCAN-D4": 10.65, "B2GP-PLYP-D3(BJ)": 10.93}, "agreement": "They agree on its sign, and span 0.28 eV (3% of ωB97M-V's).", "of_which_eV": {"zero-point": -0.14, "spin–orbit": 0.02}, "dissociation_energy_of_WCl5(NHMe)⁺_into_these_in_ωB97M-V_eV": 1.89}, {"dissociative ionisation": "e⁻ + WCl5(NHMe) → WCl5 + NHMe⁺ (rearranged) + 2 e⁻", "eV": {"ωB97M-V": 7.98, "PBE0-D3(BJ)": 8.29, "r²SCAN-D4": 8.51, "B2GP-PLYP-D3(BJ)": 8.48}, "agreement": "They agree on its sign, and span 0.53 eV (7% of ωB97M-V's).", "of_which_eV": {"zero-point": -0.02, "spin–orbit": -0.1}, "dissociation_energy_of_WCl5(NHMe)⁺_into_these_in_ωB97M-V_eV": -0.99}, {"dissociative attachment": "e⁻ + WCl5(NHMe) → WCl5⁻ + NHMe", "eV": {"ωB97M-V": -1.54, "PBE0-D3(BJ)": -1.1, "r²SCAN-D4": -0.81, "B2GP-PLYP-D3(BJ)": -0.74}, "agreement": "They agree on its sign, and span 0.80 eV (52% of ωB97M-V's).", "of_which_eV": {"zero-point": -0.18, "spin–orbit": -0.03}, "dissociation_energy_of_WCl5(NHMe)⁻_into_these_in_ωB97M-V_eV": 2.41}, {"dissociative attachment": "e⁻ + WCl5(NHMe) → WCl5 + NHMe⁻", "eV": {"ωB97M-V": 1.65, "PBE0-D3(BJ)": 1.92, "r²SCAN-D4": 2.06, "B2GP-PLYP-D3(BJ)": 2.17}, "agreement": "They agree on its sign, and span 0.52 eV (32% of ωB97M-V's).", "of_which_eV": {"zero-point": -0.22, "spin–orbit": -0.1}, "dissociation_energy_of_WCl5(NHMe)⁻_into_these_in_ωB97M-V_eV": 5.6}, {"ion pair": "e⁻ + WCl5(NHMe) → WCl5⁻ + NHMe⁺ (rearranged) + e⁻", "eV": {"ωB97M-V": 4.4, "PBE0-D3(BJ)": 4.99, "r²SCAN-D4": 5.39, "B2GP-PLYP-D3(BJ)": 5.21}, "agreement": "They agree on its sign, and span 0.99 eV (22% of ωB97M-V's).", "of_which_eV": {"zero-point": -0.04, "spin–orbit": -0.03}}]}], "notes": ["In ωB97M-V the lowest dissociative ionisation here is e⁻ + WCl5(NHMe) → WCl5 + NHMe⁺ (rearranged) + 2 e⁻, at 7.98 eV. It's the lowest in the other methods too.", "Of the thresholds given, the lowest whose ion keeps its own bonds is e⁻ + WCl5(NHMe) → WCl4(NHMe)⁺ + Cl + 2 e⁻, at 10.16 eV.", "In ωB97M-V the form found of WCl5(NHMe)⁺ lies 0.99 eV above WCl5 and NHMe⁺ (rearranged), so it's at best metastable, and a loose complex of those would be lower.", "In ωB97M-V the lowest dissociative attachment here is e⁻ + WCl5(NHMe) → WCl4(NHMe) + Cl⁻, at -1.78 eV. It's the lowest in the other methods too."]}, "structures": [{"species": "WCl5(NHMe)", "spin": "singlet", "in_ωB97X-D3(BJ)": {"parts": [{"part": "W", "count": 1, "Hirshfeld_charge_e": 0.59}, {"part": "Cl", "count": 3, "distances_Å": {"W–Cl": 2.307}, "Hirshfeld_charge_e": -0.15}, {"part": "Cl", "count": 1, "distances_Å": {"W–Cl": 2.289}, "Hirshfeld_charge_e": -0.11}, {"part": "Cl", "count": 1, "distances_Å": {"W–Cl": 2.276}, "Hirshfeld_charge_e": -0.08}, {"part": "NHMe", "count": 1, "distances_Å": {"W–N": 1.926}, "Hirshfeld_charge_e": 0.06}], "angles_degrees": {"Cl–W–Cl": [85, 87, 89, 90, 93, 94, 96, 170, 171], "Cl–W–N": [84, 86, 91, 98, 175]}, "zero_point_energy_eV": 1.686, "atoms_Å": "W 0.000 0.000 0.000; Cl -1.852 -0.467 1.293; Cl -1.229 0.481 -1.870; Cl 0.006 -2.270 -0.444; Cl 1.539 -0.335 1.643; Cl -0.220 2.179 0.702; C 2.911 -0.129 -1.061; N 1.510 0.251 -1.168; H 2.982 -1.201 -0.856; H 3.383 0.409 -0.237; H 3.434 0.095 -1.991; H 1.283 0.571 -2.101"}}, {"species": "WCl5(NHMe)⁺", "spin": "doublet", "⟨S²⟩_in_ωB97M-V": 0.76, "starts_relaxed": {"by the learned potential": 19, "by DFT": 2}, "in_ωB97X-D3(BJ)": {"parts": [{"part": "W", "count": 1, "Hirshfeld_charge_e": 0.62, "Hirshfeld_spin": -0.01}, {"part": "Cl", "count": 4, "distances_Å": {"W–Cl": 2.254}, "Hirshfeld_charge_e": -0.01, "Hirshfeld_spin": 0.03}, {"part": "Cl", "count": 1, "distances_Å": {"W–Cl": 2.191}, "Hirshfeld_charge_e": 0.07, "Hirshfeld_spin": -0.02}, {"part": "NHMe", "count": 1, "distances_Å": {"W–N": 2.214}, "Hirshfeld_charge_e": 0.34, "Hirshfeld_spin": 0.92}], "angles_degrees": {"Cl–W–Cl": [89, 98, 164], "Cl–W–N": [81, 83, 179]}, "zero_point_energy_eV": 1.655, "atoms_Å": "W 0.000 0.000 0.000; Cl -0.091 -0.559 2.182; Cl -0.521 0.477 -2.135; Cl 2.165 0.311 -0.139; Cl -0.577 2.104 0.566; Cl -0.035 -2.189 -0.518; C -3.108 -0.982 -0.662; N -2.188 -0.288 0.179; H -2.616 -1.400 -1.535; H -3.910 -0.294 -0.962; H -3.591 -1.779 -0.078; H -2.638 0.130 0.994"}}, {"species": "WCl5(NHMe)⁻", "spin": "doublet", "⟨S²⟩_in_ωB97M-V": 0.76, "starts_relaxed": {"by the learned potential": 19, "by DFT": 3}, "in_ωB97X-D3(BJ)": {"parts": [{"part": "W", "count": 1, "Hirshfeld_charge_e": 0.46, "Hirshfeld_spin": 0.81}, {"part": "Cl", "count": 1, "distances_Å": {"W–Cl": 2.402}, "Hirshfeld_charge_e": -0.34, "Hirshfeld_spin": 0.07}, {"part": "Cl", "count": 1, "distances_Å": {"W–Cl": 2.359}, "Hirshfeld_charge_e": -0.27, "Hirshfeld_spin": 0.04}, {"part": "Cl", "count": 1, "distances_Å": {"W–Cl": 2.353}, "Hirshfeld_charge_e": -0.24, "Hirshfeld_spin": 0.01}, {"part": "Cl", "count": 1, "distances_Å": {"W–Cl": 2.348}, "Hirshfeld_charge_e": -0.24, "Hirshfeld_spin": 0.06}, {"part": "Cl", "count": 1, "distances_Å": {"W–Cl": 2.339}, "Hirshfeld_charge_e": -0.25, "Hirshfeld_spin": 0.01}, {"part": "NHMe", "count": 1, "distances_Å": {"W–N": 1.926}, "Hirshfeld_charge_e": -0.12, "Hirshfeld_spin": 0.0}], "angles_degrees": {"Cl–W–Cl": [86, 88, 89, 90, 92, 93, 175, 176], "Cl–W–N": [86, 88, 92, 97, 173]}, "zero_point_energy_eV": 1.658, "atoms_Å": "W 0.000 0.000 0.000; Cl -1.934 -0.562 1.310; Cl -1.360 0.263 -1.909; Cl 0.225 -2.315 -0.353; Cl 1.435 -0.144 1.853; Cl -0.337 2.254 0.529; C 2.821 -0.281 -1.154; N 1.482 0.268 -1.200; H 2.810 -1.325 -1.497; H 3.191 -0.272 -0.129; H 3.501 0.294 -1.790; H 1.250 0.641 -2.113"}}], "notes_on_the_results": {"doubts": ["ωB97M-V lies 0.59 eV outside the other functionals' range for e⁻ + WCl5(NHMe) → WCl5⁻ + NHMe⁺ (rearranged) + e⁻ (and over 0.3 eV for the vertical electron affinity, the adiabatic electron affinity, the anion's vertical detachment energy and 4 more thresholds), so the main value is unsure. In smaller compounds of transition metals where it did so, CCSD(T) usually lay towards the others."]}, "run_times": ["ωB97X-D3(BJ) relaxations of a neutral species, with its vibrations, and its single points in four functionals and with spin–orbit coupling, and its ions at that structure, its Hartree–Fock orbitals and its dipole in small fields, in PySCF, 3 runs (6 to 12 atoms): 1,777 to 2,375 s each on 8 vCPUs (AMD EPYC).", "search over the ions' shapes, conformers and spins, with the learned potential OrbMol-v2, 4 runs (6 to 12 atoms): 30 to 102 s each on 4 vCPUs (AMD EPYC).", "ωB97X-D3(BJ) relaxations of a cation, with its vibrations, and its single points in four functionals and with spin–orbit coupling, in PySCF, 3 runs (6 to 12 atoms): 1,019 to 2,750 s each on 8 vCPUs (AMD EPYC, Intel Xeon).", "ωB97X-D3(BJ) relaxations of an anion, with its vibrations, and its single points in four functionals and with spin–orbit coupling, in PySCF, 3 runs (6 to 12 atoms): 2,728 to 3,921 s each on 8 vCPUs (AMD EPYC, Intel Xeon).", "search over shapes, conformers and spins, with the learned potential OrbMol-v2 (11 atoms): 42 s on 4 vCPUs (Intel Xeon).", "ωB97X-D3(BJ) relaxations of a neutral species, with its vibrations, and its single points in four functionals and with spin–orbit coupling, and its ions at that structure, its Hartree–Fock orbitals and its dipole in small fields, in PySCF, 2 runs (1 to 6 atoms): 20 to 126 s each on 4 vCPUs (AMD EPYC).", "ωB97X-D3(BJ) relaxations of a cation, with its vibrations, and its single points in four functionals and with spin–orbit coupling, in PySCF, 2 runs (1 to 6 atoms): 14 to 101 s each on 4 vCPUs (AMD EPYC).", "ωB97X-D3(BJ) relaxations of an anion, with its vibrations, and its single points in four functionals and with spin–orbit coupling, in PySCF, 2 runs (1 to 6 atoms): 13 to 78 s each on 4 vCPUs (AMD EPYC)."]}